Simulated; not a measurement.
{"formula": "W3MoTe8", "space_group": "P-6m2", "property": "infrared spectrum", "method": {"name": "r²SCAN+rVV10, from the harmonic vibrations at Γ and the Born charges, with the response to a field in r²SCAN", "program": "dft", "known_error": "In our tests of r²SCAN on 200 measured infrared and Raman lines of 41 crystals, half of the frequencies were within 1.6% and nine in ten within 7%, soft ones worst, but no intensity was compared with a measurement."}, "notes": ["By symmetry, the optical modes are 5A1′ + 5E″, seen in Raman spectra alone; 6A2″, seen in infrared spectra alone; and 6E′, seen in both Raman and infrared spectra.", "Only a few kinds of bond are examined in naming a mode's motion, so it may also stretch others.", "The lines are at their harmonic, transverse frequencies. Stability away from Γ wasn't calculated. Intensities are areas, averaged over directions and for a mole of the formula as it's written. A relative one has the largest as 100, and is null where symmetry forbids the line. Brackets give the direction of the field that is absorbed. Only the main shares of the kinetic energy are given.", "The values leave out spin–orbit coupling.", "The remaining notes are on the crystal's structure and ground state.", "Without spin–orbit coupling, a narrow gap in r²SCAN+rVV10 of a compound of Sb, Te, Hg or Tl can be too wide as well as too narrow.", "With spin–orbit coupling a gap in r²SCAN+rVV10 is usually too narrow, so it needn't be nearer the real one than the gap without."], "caution": "Some of these results are doubtful; see the notes after them.", "structure": {"cell": {"a": 3.54, "c": 28.406}, "sites": [["W", "1a", 0, 0, 0], ["W", "2h", "1/3", "2/3", 0.2501], ["Mo", "1b", 0, 0, 0.5], ["Te", "2g", 0, 0, 0.1868], ["Te", "2g", 0, 0, 0.3134], ["Te", "2h", "1/3", "2/3", 0.0633], ["Te", "2h", "1/3", "2/3", 0.4368]], "relaxed_in": "r²SCAN+rVV10", "starting_structure": "a calculated one from the Alexandria database"}, "values": {"infrared_active_lines": 12, "strongest_line_cm-1": 238, "its_intensity_km_per_mol": 272, "total_intensity_km_per_mol": 684, "highest_polar_longitudinal_frequency_cm-1": 293, "lines": [{"frequency_cm-1": 15, "symmetry": "E″", "relative_intensity": null, "raman_active": true, "kinetic_energy": "Te 58%, W 42%"}, {"frequency_cm-1": 16, "symmetry": "E′ (⊥ c)", "relative_intensity": 0, "raman_active": true, "kinetic_energy": "Te 65%, W 23%"}, {"frequency_cm-1": 22, "symmetry": "E′ (⊥ c)", "relative_intensity": 0, "raman_active": true, "kinetic_energy": "Te 63%, W 27%"}, {"frequency_cm-1": 23, "symmetry": "A1′", "relative_intensity": null, "raman_active": true, "kinetic_energy": "Te 58%, W 42%"}, {"frequency_cm-1": 24, "symmetry": "A2″ (∥ c)", "relative_intensity": 0, "raman_active": false, "kinetic_energy": "Te 64%, W 24%"}, {"frequency_cm-1": 34, "symmetry": "A2″ (∥ c)", "relative_intensity": 0, "raman_active": false, "kinetic_energy": "Te 63%, W 27%"}, {"frequency_cm-1": 119, "symmetry": "E″", "relative_intensity": null, "raman_active": true, "kinetic_energy": "Te 100%"}, {"frequency_cm-1": 123, "symmetry": "E″", "relative_intensity": null, "raman_active": true, "kinetic_energy": "Te 100%"}, {"frequency_cm-1": 124, "symmetry": "E′ (⊥ c)", "relative_intensity": 0, "raman_active": true, "kinetic_energy": "Te 100%"}, {"frequency_cm-1": 124, "symmetry": "E″", "relative_intensity": null, "raman_active": true, "kinetic_energy": "Te 100%"}, {"frequency_cm-1": 176, "symmetry": "A1′", "relative_intensity": null, "raman_active": true, "kinetic_energy": "Te 100%", "motion": "stretches Mo–Te"}, {"frequency_cm-1": 181, "symmetry": "A1′", "relative_intensity": null, "raman_active": true, "kinetic_energy": "Te 100%", "motion": "stretches W–Te"}, {"frequency_cm-1": 182, "symmetry": "A2″ (∥ c)", "relative_intensity": 0, "raman_active": false, "kinetic_energy": "Te 100%", "motion": "stretches W–Te"}, {"frequency_cm-1": 183, "symmetry": "A1′", "relative_intensity": null, "raman_active": true, "kinetic_energy": "Te 100%", "motion": "stretches W–Te"}, {"frequency_cm-1": 199, "symmetry": "E′ (⊥ c)", "relative_intensity": 34, "raman_active": true, "kinetic_energy": "W 58%, Te 42%", "motion": "stretches W–Te"}, {"frequency_cm-1": 199, "symmetry": "E″", "relative_intensity": null, "raman_active": true, "kinetic_energy": "W 58%, Te 42%", "motion": "stretches W–Te"}, {"frequency_cm-1": 199, "symmetry": "E′ (⊥ c)", "relative_intensity": 94, "raman_active": true, "kinetic_energy": "W 58%, Te 42%", "motion": "stretches W–Te"}, {"frequency_cm-1": 238, "symmetry": "E′ (⊥ c)", "relative_intensity": 100, "raman_active": true, "kinetic_energy": "Mo 73%, Te 27%", "motion": "stretches Mo–Te"}, {"frequency_cm-1": 244, "symmetry": "A2″ (∥ c)", "relative_intensity": 15, "raman_active": false, "kinetic_energy": "W 58%, Te 42%", "motion": "stretches W–Te"}, {"frequency_cm-1": 246, "symmetry": "A1′", "relative_intensity": null, "raman_active": true, "kinetic_energy": "W 58%, Te 42%", "motion": "stretches W–Te"}, {"frequency_cm-1": 247, "symmetry": "A2″ (∥ c)", "relative_intensity": 0, "raman_active": false, "kinetic_energy": "W 57%, Te 43%", "motion": "stretches W–Te"}, {"frequency_cm-1": 292, "symmetry": "A2″ (∥ c)", "relative_intensity": 8, "raman_active": false, "kinetic_energy": "Mo 72%, Te 27%", "motion": "stretches Mo–Te"}]}, "ground_state": {"method": "r²SCAN+rVV10", "program": "dft", "energy_above_hull_meV_per_atom": 23, "magnetic_order": "none"}, "notes_on_the_results": {"notes": ["The second strongest line, at 199 cm⁻¹, is 94% as strong as the strongest, so a small error could make them change places.", "The Born charges, as means over directions and each element's atoms, are −2.08 for W, −2.51 for Mo and 1.09 for Te. A line's dipole needn't follow from the mean Born charges, since their principal values run from −2.53 to −1.19 for W, from −3.12 to −1.31 for Mo and from 0.57 to 1.56 for Te.", "The lowest vibration at Γ, at 15 cm⁻¹, is too near zero to tell whether the crystal would distort."]}, "run_times": {"this_property": ["r²SCAN+rVV10 finite-difference Γ-point phonons with their ground state (12 atoms, 162 k-points): 2.6 min on 16 vCPUs (AMD EPYC).", "r²SCAN DFPT permittivity and Born charges with their ground state (12 atoms, 162 k-points, further k-points of its own for the field's response): 64 s on 16 vCPUs (AMD EPYC).", "Together these used 59 vCPU-minutes."]}}